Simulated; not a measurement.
{"formula": "Ca2Cu(PO4)2", "space_group": "C2/m", "property": "band gap", "method": {"name": "HSE06, without phonons or spin–orbit coupling", "program": "dft", "known_error": "In our tests on nine magnetic oxides of copper, HSE06's gap was always wider than the measured one, by 1.4 eV on average."}, "notes": ["Whether the gap is direct is judged in the zone of the magnetic cell, which is twice as large as the crystal's primitive cell and folds its bands.", "Excitations within a partly filled d shell can absorb light far below this gap.", "The remaining notes are on the crystal's structure and ground state.", "r²SCAN can choose the wrong magnetic order, or give one to a crystal that really has none."], "structure": {"cell": {"a": 11.062, "b": 5.034, "c": 6.315, "beta": 108.64}, "sites": [["Ca", "4i", 0.3338, 0, 0.2769], ["Cu", "2a", 0, 0, 0], ["P", "4i", 0.3477, 0, 0.7802], ["O", "4i", 0.2118, 0, 0.6183], ["O", "4i", 0.4468, 0, 0.6606], ["O", "8j", 0.1372, 0.254, 0.0628]], "relaxed_in": "r²SCAN", "starting_structure": "a calculated one, made by putting other elements into a structure from the Materials Project or the Crystallography Open Database and relaxing it with the learned potential PET-OMat"}, "values": {"band_gap_eV": 4.21, "gap_type": "indirect", "least_direct_gap_eV": 4.28, "sizes_of_the_largest_moments_within_atomic_spheres_μB": {"Cu": 0.76}}, "ground_state": {"method": "r²SCAN", "program": "dft", "energy_above_hull_meV_per_atom": 7, "band_gap_eV": 1.87, "magnetic_order": "antiferromagnetic"}, "run_times": {"this_property": ["HSE06 single point with band energies (26 atoms, 24 k-points, bands at 6 k-points, spin-polarised): 57 s on 16 vCPUs (AMD EPYC)."]}}